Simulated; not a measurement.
{"formula": "Ag2PbPuCl8", "space_group": "P-1", "property": "band gap", "method": {"name": "HSE06, without phonons or spin–orbit coupling", "program": "dft", "known_error": "We have no test on such magnets, and in our tests on four magnetic dioxides of actinides HSE06 missed the measured gap by 0.3 eV on average."}, "notes": ["The least direct gap is taken within one spin.", "Spin–orbit coupling, which is left out, may narrow or close this gap.", "In our tests on 186 insulators with lead, it took 0.3 eV off the gap in the median, and up to 1.4.", "HSE06's band edges were sought on its k-mesh, at points where the ground state's bands lie at or near their edges, and where its own levels pointed to a narrower gap. So a place that symmetry doesn't fix is usually taken from those bands, and is only rough.", "HSE06 with spin–orbit coupling isn't set up here for magnets.", "Coordinates of k are in the reciprocal axes of the conventional cell.", "The remaining notes are on the crystal's structure and ground state.", "A partly filled 5f shell has several states in r²SCAN, and a calculation can end in one that is up to 0.1 eV per atom above the lowest, with another gap and another ranking of the magnetic orders.", "r²SCAN puts the filled 5f levels of plutonium too high and the empty ones too low, so the real gap may be much wider than r²SCAN's, as it was by 1.5 to 2 eV in our tests of three dioxides.", "The ground state's two gaps alone don't show whether spin–orbit coupling has inverted the bands.", "r²SCAN+rVV10 can choose the wrong magnetic order, or give one to a crystal that really has none."], "caution": "The crystal's structure or ground state is in some doubt; see the notes after the results.", "structure": {"cell": {"a": 6.128, "b": 6.37, "c": 8.377, "alpha": 89.85, "beta": 90.11, "gamma": 91.7}, "sites": [["Ag", "2i", 0.4923, 0.4964, 0.7557], ["Pb", "1a", 0, 0, 0], ["Pu", "1b", 0, 0, 0.5], ["Cl", "2i", 0.2359, 0.8372, 0.2729], ["Cl", "2i", 0.2435, 0.8461, 0.7284], ["Cl", "2i", 0.2616, 0.3331, 0.5029], ["Cl", "2i", 0.266, 0.3603, 0.0058]], "relaxed_in": "r²SCAN+rVV10", "starting_structure": "a calculated one from the Alexandria database"}, "values": {"band_gap_eV": 0.87, "gap_type": "between opposite spins", "valence_top_at": "zone-boundary point k = (0, 0.5, 0.5)", "conduction_bottom_at": "Γ", "least_direct_gap_eV": 0.9, "least_direct_gap_at": "near k = (0.11, 0.42, 0.48)", "band_gap_with_spin_orbit_eV": null}, "ground_state": {"method": "r²SCAN+rVV10", "program": "dft", "energy_above_hull_meV_per_atom": 47, "band_gap_eV": 0.25, "band_gap_with_spin_orbit_eV": 0.36, "magnetic_order": "ferromagnetic", "kind_of_order_is_decided_in_this_method": false}, "notes_on_the_results": {"notes": ["The valence top is in the minority spin, and the conduction bottom in the other.", "The remaining notes are on the crystal's structure and ground state.", "The ground state's moments on plutonium are the spins alone, without the orbital moments that spin–orbit coupling brings. The real moments on plutonium, and their order, may be quite different, or they may vanish.", "The magnetic order is undecided, since the lowest states are too close to rank with confidence."]}, "run_times": {"this_property": ["HSE06 single point with band energies, 3 runs (12 atoms, 24 k-points, spin-polarised): from 7.8 min to 20 min (both of those: bands at 6 k-points) on 16 vCPUs, summing to 37 min.", "PBEsol+U single point, 2 runs (12 atoms, 8 k-points, spin-polarised): 23 s to 5.2 min each on 4 vCPUs (Intel Xeon).", "PBEsol+U search for the lowest filling of the orbitals (12 atoms, 8 k-points, spin-polarised, light settings): 3.5 min on 4 vCPUs (Intel Xeon).", "Together these used 11 vCPU-hours."]}}